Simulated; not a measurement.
{"material": "amorphous SiO₂/largely crystalline HfO₂ with an oxide layer of 75% Dy and 25% La", "family": "dipole layers between amorphous silica and largely crystalline hafnia", "design": {"dopant": "La", "codopant": "Dy", "share": 75}, "added_cations_1e14_per_cm2": {"Dy": 5.44, "La": 1.81}, "method": "Learned potentials made this structure. NEP89 quenched the two films, and PET-MAD relaxed them, and then, with every mass set to 25 u, melted the middle of the stack at 5000 K, held it at 3200 K for 4.5 ps, cooled it to 1400 K in 9 ps and then to 100 K, and relaxed it. r²SCAN in our DFT code at 500 eV (PAW, Γ point, dipole correction) then relaxed it for up to 12 steps, towards 0.12 eV/Å. Atoms tagged 0 stayed where the potentials put them, and those tagged 2 moved as one body. The undoped stacks' and crystalline oxides' values were calculated beforehand in our DFT code, with the same PAW files. A threshold shift is the vacuum step of a blank, which is the same stack with a layer of HfO₂, less this stack's. The learned potential is poor for open 4f shells, so it melted Y in place of Dy, and only the DFT relaxation tells the two apart. There Dy is trivalent, with its 4f electrons held in the core, so their levels are left out of the gap.", "check_against_measurements": "This method missed its check: for six elements, differences between mean shifts were 0.32 V off, where 0.25 was allowed and predicting no change gives 0.44. That supports a large change's direction, and not its size. The other quantities are unchecked. Measured with Dy alone, in other stacks: about −0.25 V from a 1 nm cap, of which an unknown share reached the interface (Van Elshocht et al., Journal of Vacuum Science and Technology B 27, 209, 2009).", "limits": "There is no silicon channel, gate metal or fixed charge, and the layer was put at the interface by hand. The potentials have no explicit long-range electrostatics. PET-MAD's energies favour large dipoles more than r²SCAN's do, so it probably exaggerates differences between layers. The slab's free faces can set its gap. The melt's height is fixed by an assumed volume for each oxide, which the added thickness mostly repeats.", "note": "This is one small glass. Its step scatters from glass to glass by 0.6 to 1.2 V, depending on the layer, so only the mean of many is a prediction. A state's shares are as our DFT code divides it among the atoms, and another division would give other shares.", "caution": "Some of these results are doubtful; see the notes after them.", "zero_of_the_shifts": "The blank only adds HfO₂ to HfO₂, which should shift nothing, yet its vacuum step lies 0.26 ± 0.05 V from that of the stack with no layer, for an unknown cause. So the zero of these shifts is unsure by about that much, and those from the blank were mostly more negative than the measured ones.", "threshold_shift_of_all_cells_V": {"mean": -0.403, "standard_error": 0.076, "cells": 128, "mean_from_the_stack_with_no_layer": -0.138}, "r2SCAN": {"vacuum_step_hafnia_less_silica_eV": -1.882, "slab_gap_eV": 3.421, "highest_filled_state_shares": {"O": 0.9, "Si": 0.01, "Hf": 0.0, "Dy": 0.03, "La": 0.06}, "lowest_empty_state_shares": {"O": 0.41, "Si": 0.0, "Hf": 0.58, "Dy": 0.0, "La": 0.0}, "threshold_shift_V": 0.467, "largest_force_left_eV_per_angstrom": 0.1, "dopants": {"Dy": {"effective_coordination_number": 5.28, "oxygen_bond_angstrom": 2.262, "share_of_its_oxygens_on_Si": 0.31, "share_of_its_oxygens_on_Hf": 0.79}, "La": {"effective_coordination_number": 4.09, "oxygen_bond_angstrom": 2.386, "share_of_its_oxygens_on_Si": 0.5, "share_of_its_oxygens_on_Hf": 0.5}}, "Si_O_Si_bridges": 41, "oxygens_on_one_Si": 14, "O_O_bonds": 0}, "structure_from_the_learned_potentials": {"cell_angstrom": [10.5, 10.5, 29.0], "elements": "O O O O O Si Si O Si Si Si O Si Si O O O Si O Si Si O O Si Si Si O O O O O Si O O O O O O O O Si O O O Si O O O O O O O O Si O O O Si Si O Si Si Si O Si O Si O O O O O Hf O O O Hf O Hf O O O O O O O Hf O O O Hf Hf O O O O Hf O O O O O O Hf Hf O Hf O Hf O O Hf O O Hf Hf O O Hf O Hf O Hf O Hf O Hf O O Hf O Hf O O Hf O O O O O O O Hf Hf Dy O O Dy O Dy O O O La O O La O Dy O Dy Dy O O", "tags": "10101100000011110010110100110001001100111010000101011100101101001011011021122222121211221221222121211111111222211122211221121112221212122121121111111111111111111111", "positions_angstrom": [[9.473, 7.378, 10.21], [6.463, 9.793, 5.168], [8.374, 6.005, 12.216], [7.145, 3.904, 5.549], [8.403, 7.995, 14.012], [9.366, 0.746, 8.954], [5.062, 9.721, 6.006], [4.737, 3.018, 6.092], [2.286, 0.317, 6.086], [1.471, 7.931, 7.355], [6.609, 5.971, 8.441], [3.157, 4.156, 7.822], [7.25, 0.918, 16.299], [8.606, 6.073, 10.612], [1.198, 8.124, 8.943], [3.467, 5.586, 12.565], [5.326, 6.929, 8.067], [5.747, 4.28, 6.284], [4.67, 6.926, 10.679], [3.699, 2.698, 7.282], [0.17, 8.524, 10.147], [4.653, 4.145, 10.507], [3.79, 0.089, 5.45], [3.857, 5.542, 11.006], [8.681, 3.822, 6.117], [6.807, 9.943, 8.436], [9.937, 9.964, 9.757], [4.414, 9.354, 11.562], [4.597, 8.189, 5.897], [6.177, 4.528, 7.835], [0.676, 4.201, 8.461], [4.13, 2.635, 10.016], [8.748, 3.639, 7.737], [8.982, 10.395, 5.229], [6.592, 2.394, 16.199], [7.087, 6.046, 9.977], [1.889, 9.407, 6.798], [8.011, 6.479, 7.721], [9.792, 2.161, 9.64], [7.714, 0.677, 8.983], [2.148, 4.25, 9.101], [4.516, 2.015, 8.501], [3.122, 0.488, 13.016], [9.978, 0.842, 7.445], [9.97, 1.032, 5.83], [5.452, 10.163, 7.545], [8.366, 7.775, 5.406], [2.483, 2.887, 9.981], [2.732, 6.909, 7.103], [0.927, 8.668, 11.54], [0.962, 0.732, 5.222], [8.477, 5.83, 16.37], [4.536, 1.512, 11.053], [2.148, 3.37, 15.774], [9.45, 2.54, 5.47], [2.49, 1.681, 6.959], [6.584, 7.972, 12.186], [7.912, 9.303, 5.747], [5.515, 8.289, 10.98], [6.334, 9.017, 9.735], [9.066, 6.73, 6.461], [7.464, 6.963, 13.158], [4.341, 6.862, 6.757], [4.889, 5.607, 5.852], [4.579, 0.388, 12.235], [9.337, 5.275, 5.779], [9.738, 3.656, 9.012], [6.009, 0.476, 12.931], [0.046, 7.358, 6.791], [2.507, 5.517, 10.042], [9.299, 4.688, 10.163], [7.828, 9.237, 7.381], [9.564, 9.381, 22.292], [9.994, 5.877, 20.25], [2.134, 4.908, 16.432], [0.177, 0.632, 22.012], [6.896, 7.631, 23.383], [5.744, 2.381, 23.822], [4.305, 2.379, 22.302], [2.936, 9.373, 23.764], [9.998, 7.54, 18.267], [0.492, 5.882, 23.828], [10.126, 4.308, 18.268], [5.745, 5.885, 23.822], [1.279, 6.963, 14.44], [7.256, 2.331, 19.857], [6.897, 4.132, 23.388], [2.935, 5.876, 23.776], [9.417, 9.209, 16.433], [0.178, 4.13, 22.015], [9.562, 2.382, 22.294], [0.7, 7.614, 19.886], [2.899, 0.63, 21.817], [5.425, 4.129, 22.006], [2.936, 2.372, 23.781], [1.838, 9.225, 19.771], [9.563, 5.882, 22.291], [7.537, 0.531, 17.929], [0.493, 2.379, 23.832], [4.688, 9.358, 20.192], [4.756, 2.419, 20.198], [8.781, 1.167, 15.733], [4.509, 7.574, 18.046], [0.336, 0.193, 16.178], [0.858, 4.305, 19.782], [5.033, 4.139, 18.109], [8.638, 5.898, 18.406], [5.426, 7.628, 21.997], [4.308, 5.878, 22.301], [2.902, 7.617, 21.816], [8.184, 2.385, 23.76], [5.893, 7.635, 19.632], [7.317, 7.677, 17.997], [4.634, 5.834, 20.07], [1.645, 7.627, 23.401], [1.643, 4.126, 23.408], [8.152, 4.131, 21.803], [2.28, 3.776, 14.198], [2.962, 5.891, 14.497], [8.152, 0.636, 21.803], [6.893, 0.632, 23.385], [7.155, 5.969, 19.888], [0.817, 0.502, 19.888], [8.184, 9.382, 23.753], [3.557, 5.585, 18.034], [10.412, 2.424, 20.154], [6.149, 0.599, 19.788], [2.9, 4.119, 21.824], [0.494, 9.379, 23.829], [4.309, 9.378, 22.294], [2.557, 3.851, 18.881], [1.645, 0.627, 23.403], [7.152, 9.353, 19.822], [0.18, 7.632, 22.007], [6.196, 4.14, 19.823], [5.745, 9.381, 23.815], [8.184, 5.885, 23.755], [2.339, 1.121, 18.83], [8.155, 7.629, 21.8], [0.634, 10.253, 14.237], [4.939, 0.632, 18.186], [5.423, 0.631, 22.0], [3.827, 2.348, 18.3], [8.681, 9.253, 18.387], [6.488, 4.528, 16.123], [9.715, 1.611, 12.769], [10.163, 0.52, 18.242], [8.874, 2.446, 18.344], [3.434, 2.607, 16.381], [3.353, 9.568, 18.277], [1.882, 9.64, 16.712], [3.812, 7.796, 14.39], [6.569, 6.143, 14.239], [5.689, 7.968, 15.615], [9.844, 9.369, 20.175], [1.909, 6.236, 19.165], [8.279, 0.15, 13.402], [7.504, 4.207, 18.147], [9.867, 7.302, 15.51], [4.517, 5.738, 16.064], [1.184, 1.784, 13.361], [2.157, 8.891, 13.28], [0.953, 2.219, 15.738], [6.564, 10.142, 15.608]]}, "structure_after_r2SCAN": {"cell_angstrom": [10.5, 10.5, 29.0], "elements": "O O O O O Si Si O Si Si Si O Si Si O O O Si O Si Si O O Si Si Si O O O O O Si O O O O O O O O Si O O O Si O O O O O O O O Si O O O Si Si O Si Si Si O Si O Si O O O O O Hf O O O Hf O Hf O O O O O O O Hf O O O Hf Hf O O O O Hf O O O O O O Hf Hf O Hf O Hf O O Hf O O Hf Hf O O Hf O Hf O Hf O Hf O Hf O O Hf O Hf O O Hf O O O O O O O Hf Hf Dy O O Dy O Dy O O O La O O La O Dy O Dy Dy O O", "tags": "10101100000011110010110100110001001100111010000101011100101101001011011021122222121211221221222121211111111222211122211221121112221212122121121111111111111111111111", "positions_angstrom": [[9.489, 7.379, 10.165], [6.463, 9.793, 5.168], [8.443, 6.009, 12.163], [7.145, 3.904, 5.549], [8.367, 7.996, 13.921], [9.356, 0.749, 8.94], [5.062, 9.721, 6.006], [4.737, 3.018, 6.092], [2.286, 0.317, 6.086], [1.471, 7.931, 7.355], [6.609, 5.971, 8.441], [3.157, 4.156, 7.822], [7.255, 0.966, 16.076], [8.634, 6.07, 10.558], [1.215, 8.141, 8.937], [3.559, 5.599, 12.475], [5.326, 6.929, 8.067], [5.747, 4.28, 6.284], [4.659, 6.972, 10.582], [3.699, 2.698, 7.282], [0.17, 8.532, 10.116], [4.681, 4.19, 10.419], [3.79, 0.089, 5.45], [3.884, 5.578, 10.913], [8.681, 3.822, 6.117], [6.807, 9.943, 8.436], [9.909, 9.956, 9.733], [4.398, 9.385, 11.513], [4.597, 8.189, 5.897], [6.177, 4.528, 7.835], [0.676, 4.201, 8.461], [4.148, 2.672, 9.992], [8.748, 3.639, 7.737], [8.982, 10.395, 5.229], [6.496, 2.379, 15.982], [7.099, 6.041, 9.971], [1.889, 9.407, 6.798], [8.011, 6.479, 7.721], [9.808, 2.154, 9.624], [7.705, 0.697, 8.962], [2.145, 4.258, 9.092], [4.516, 2.015, 8.501], [3.154, 0.552, 12.962], [9.978, 0.842, 7.445], [9.97, 1.032, 5.83], [5.452, 10.163, 7.545], [8.366, 7.775, 5.406], [2.494, 2.914, 9.997], [2.732, 6.909, 7.103], [0.922, 8.703, 11.503], [0.962, 0.732, 5.222], [8.507, 5.834, 16.084], [4.57, 1.571, 11.033], [2.11, 3.441, 15.514], [9.45, 2.54, 5.47], [2.49, 1.681, 6.959], [6.571, 7.957, 12.116], [7.912, 9.303, 5.747], [5.495, 8.316, 10.936], [6.351, 9.029, 9.724], [9.066, 6.73, 6.461], [7.478, 6.95, 13.048], [4.341, 6.862, 6.757], [4.889, 5.607, 5.852], [4.598, 0.419, 12.178], [9.337, 5.275, 5.779], [9.745, 3.646, 8.999], [6.052, 0.47, 12.812], [0.046, 7.358, 6.791], [2.503, 5.543, 10.004], [9.314, 4.675, 10.148], [7.828, 9.237, 7.381], [9.606, 9.393, 21.952], [10.017, 5.899, 19.913], [2.124, 4.968, 16.184], [0.218, 0.643, 21.672], [6.937, 7.642, 23.043], [5.786, 2.393, 23.482], [4.346, 2.391, 21.962], [2.978, 9.384, 23.425], [10.039, 7.548, 17.892], [0.533, 5.893, 23.488], [10.173, 4.331, 17.929], [5.786, 5.896, 23.482], [1.299, 7.054, 14.247], [7.318, 2.34, 19.523], [6.938, 4.144, 23.048], [2.976, 5.888, 23.436], [9.429, 9.302, 16.136], [0.219, 4.141, 21.676], [9.603, 2.393, 21.955], [0.717, 7.628, 19.537], [2.94, 0.641, 21.477], [5.466, 4.141, 21.666], [2.977, 2.383, 23.441], [1.868, 9.23, 19.423], [9.604, 5.893, 21.951], [7.538, 0.534, 17.691], [0.534, 2.39, 23.492], [4.715, 9.384, 19.867], [4.802, 2.412, 19.86], [8.813, 1.341, 15.652], [4.557, 7.612, 17.76], [0.37, 0.258, 15.925], [0.894, 4.324, 19.434], [5.084, 4.137, 17.813], [8.663, 5.901, 18.09], [5.467, 7.639, 21.657], [4.349, 5.889, 21.962], [2.943, 7.629, 21.476], [8.225, 2.397, 23.42], [5.938, 7.662, 19.328], [7.356, 7.701, 17.7], [4.651, 5.85, 19.754], [1.686, 7.638, 23.061], [1.684, 4.138, 23.068], [8.194, 4.143, 21.463], [2.158, 3.843, 13.939], [2.967, 5.965, 14.339], [8.193, 0.647, 21.463], [6.934, 0.644, 23.046], [7.174, 5.974, 19.574], [0.873, 0.52, 19.564], [8.225, 9.394, 23.413], [3.62, 5.604, 17.786], [10.464, 2.441, 19.813], [6.179, 0.613, 19.462], [2.941, 4.131, 21.484], [0.535, 9.391, 23.489], [4.35, 9.389, 21.954], [2.608, 3.847, 18.581], [1.686, 0.639, 23.064], [7.188, 9.361, 19.544], [0.222, 7.644, 21.667], [6.255, 4.121, 19.508], [5.786, 9.393, 23.475], [8.226, 5.897, 23.415], [2.373, 1.131, 18.473], [8.196, 7.641, 21.46], [0.58, 10.383, 13.979], [4.962, 0.625, 17.85], [5.464, 0.643, 21.66], [3.876, 2.355, 17.94], [8.707, 9.283, 18.081], [6.491, 4.525, 15.838], [9.674, 1.72, 12.586], [10.192, 0.516, 17.967], [8.934, 2.459, 17.955], [3.44, 2.695, 16.049], [3.382, 9.574, 17.937], [1.911, 9.638, 16.347], [3.831, 7.845, 14.255], [6.556, 6.103, 14.072], [5.767, 8.004, 15.392], [9.881, 9.361, 19.849], [1.93, 6.245, 18.845], [8.341, 0.171, 13.221], [7.55, 4.214, 17.838], [9.918, 7.34, 15.34], [4.532, 5.749, 15.851], [1.169, 1.892, 13.112], [2.168, 8.985, 13.22], [0.94, 2.275, 15.548], [6.685, 10.166, 15.35]]}, "notes_on_the_results": {"known_limit": "Where our DFT code holds a lanthanide's 4f shell in the core, it uses pslibrary's PAW files with an added f projector. That projector was set by agreement with VASP, so a repeat in VASP isn't wholly independent. "}, "run_times": ["melt and quench of 2 cells with the learned potential PET-MAD, 64 runs (164 atoms): 2,496 to 7,906 s each on 4 vCPUs (AMD EPYC, Intel Xeon).", "r²SCAN relaxation in our DFT code, 128 runs (164 atoms): 144 to 1,318 s each on 16 vCPUs (AMD EPYC, Intel Xeon).", "HSE06 single point in our DFT code, 4 runs (164 atoms): 440 to 667 s each on 16 vCPUs (AMD EPYC)."]}